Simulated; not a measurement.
{"formula": "BiFeOTe2", "space_group": "P1", "property": "Bader charges", "method": {"name": "r²SCAN, with Bader's analysis of the density", "program": "our DFT code", "known_error": "In our tests on over 100 crystals, our DFT code's and VASP's mean charges of an element differed by 0.01 e in the median, and by about 0.3 e at most, in perchlorates, where our DFT code's match a calculation with all the electrons."}, "notes": ["Sites are numbered by element in the order of the structure's list, and are given only where an element's atoms differ by 0.05 e or more.", "A Bader charge is not an oxidation state: in a salt it's usually smaller, and in an alloy it also counts how the atoms share the space.", "Our own script averages the atoms' charges, and gives any maximum of the density on a bond between two like atoms of a non-metal or metalloid to those atoms.", "Electrons between the atoms, as in an electride, count as an atom's unless the density has a maximum there.", "The values leave out spin–orbit coupling.", "The remaining notes are on the crystal's structure and ground state.", "r²SCAN can give a metal moments that are too large, or that the real one lacks, and can choose the wrong order."], "structure": {"cell": {"a": 4.001, "b": 6.114, "c": 9.897, "alpha": 90.23, "beta": 90.04, "gamma": 106.41}, "sites": [["Bi", "1a", 0, 0, 0], ["Bi", "1a", 0.3997, 0.0055, 0.3227], ["Fe", "1a", 0.2135, 0.5037, 0.1602], ["Fe", "1a", 0.7047, 0.5032, 0.663], ["O", "1a", 0.0559, 0.1792, 0.1994], ["O", "1a", 0.3499, 0.8292, 0.122], ["Te", "1a", 0.1016, 0.2195, 0.608], ["Te", "1a", 0.3033, 0.7884, 0.7162], ["Te", "1a", 0.6359, 0.3912, 0.9458], ["Te", "1a", 0.7625, 0.6172, 0.3767]], "relaxed_in": "r²SCAN", "starting_structure": "a calculated one, made by putting other elements into a structure from the Materials Project or the Crystallography Open Database and relaxing it with the learned potential PET-OMat"}, "values": {"mean_charges_e": {"Bi": 1.4, "Fe": 0.91, "O": -1.24, "Te": -0.54}, "charges_of_unlike_sites_e": {"Fe1": 1.13, "Fe2": 0.69, "Te1": -0.42, "Te2": -0.42, "Te3": -0.66, "Te4": -0.66}, "mean_basin_volumes_Å3": {"Bi": 22.4, "Fe": 12.8, "O": 13.3, "Te": 33.8}}, "ground_state": {"method": "r²SCAN", "program": "our DFT code", "energy_above_hull_meV_per_atom": 271, "magnetic_order": "antiferromagnetic"}, "notes_on_the_results": {"notes": ["The remaining notes are on the crystal's structure and ground state.", "The crystal's relaxation began in space group C2/m with 10 atoms in the primitive cell, and didn't keep that symmetry."]}, "run_times": {"this_property": ["Our DFT code, r²SCAN single point with Bader charges (20 atoms, 240 k-points, spin-polarised): 4.9 min on 16 vCPUs (AMD EPYC)."]}}